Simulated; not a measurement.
{"formula": "CdZnSe2", "space_group": "Cm", "property": "large polarons", "method": {"name": "r²SCAN+rVV10, by Fröhlich's model and Feynman's solution of it, from the band masses, the Born charges and the vibrations at Γ, with the response to a field in r²SCAN", "program": "dft", "known_error": "In our tests on six simple semiconductors and halides, the electrons' coupling lay within 20% of the value that follows from measurements in five (listed by Devreese, arXiv:cond-mat/0004497) and was half of it in CuCl (whose measured phonon we took from memory), and holes, edges of d or f bands and compounds of Pb, Bi or Po weren't tested."}, "notes": ["Spin–orbit coupling is left out. Where an edge is made of the levels of Se, other than s levels, it can change that carrier's mass severalfold, and the other values change with the mass.", "Masses are in electron masses, at the polar phonons' energy from each band edge, and α is the Fröhlich coupling. The model leaves out short-range forces, which can trap a carrier whatever its α.", "The remaining notes are on the crystal's structure and ground state.", "The gap in r²SCAN+rVV10 is typically 20 to 30% too narrow, by our tests."], "caution": "Some of these results are doubtful; see the notes after them.", "values": {"electron_frohlich_coupling": 0.374, "electron_polaron_binding_meV": 10, "electron_polaron_mass_m_e": 0.12, "hole_frohlich_coupling": 0.815, "hole_polaron_binding_meV": 23, "hole_polaron_mass_m_e": 0.55, "mean_longitudinal_polar_phonon_meV": 28}, "structure": {"cell": {"a": 13.726, "b": 4.123, "c": 7.23, "beta": 99.62}, "sites": [["Cd", "2a", 0, 0, 0], ["Cd", "2a", 0.2438, 0, 0.7335], ["Zn", "2a", 0.4926, 0, 0.484], ["Zn", "2a", 0.7485, 0, 0.2447], ["Se", "2a", 0.1949, 0, 0.0709], ["Se", "2a", 0.4381, 0, 0.7878], ["Se", "2a", 0.6731, 0, 0.5285], ["Se", "2a", 0.9295, 0, 0.3179]], "relaxed_in": "r²SCAN+rVV10", "starting_structure": "a calculated one from the Alexandria database"}, "ground_state": {"method": "r²SCAN+rVV10", "program": "dft", "energy_above_hull_meV_per_atom": 10, "magnetic_order": "none"}, "notes_on_the_results": {"notes": ["ε∞ is 6.50 and ε₀ is 9.74, and 1/ε∞ − 1/ε₀, as a mean over directions, is 0.0511. The longitudinal polar modes that screen most lie between 25 and 29 meV.", "Electrons, at Γ: the conductivity mass is 0.11, and α uses ⟨√m⟩² = 0.11. Summed over the polar modes, α is 0.37, and with a mean phonon of 28 meV the length √(ħ/2mω) is 35.8 Å. The polaron is bound by 10.4 meV, and its mass is 0.12.", "Holes, at Γ: the conductivity mass is 0.44, and α uses ⟨√m⟩² = 0.52. Summed over the polar modes, α is 0.81, and with a mean phonon of 28 meV the length √(ħ/2mω) is 16.3 Å. The polaron is bound by 22.8 meV, and its mass is 0.55. With the band's anisotropy, the coupling adds to the polaron's mass, to first order, as α = 1.20 would in a round band. By direction and band, the masses run from about 0.092 to 3.1 or more, so one mass stands for them only roughly.", "Each band within 0.12 eV of an edge is calculated out to 0.4 Å⁻¹ from it, and interpolated smoothly between the calculated directions. The conductivity mass is from the carriers' mean squared speed in those bands, by Boltzmann's weights. Their kT is set to two fifths of the phonons' energy, so that a parabolic band's current would be carried at that energy.", "For the coupling and the range of masses, a band is taken as a parabola in each direction, which understates α and the polaron's mass where it flattens further out. Where it doesn't reach the phonons' energy, the parabola is fitted where it comes nearest to that, and is rough. In the coupling, a split-off band counts by its Boltzmann factor at 300 K, or is left out if it's over 0.04 eV away and flat in some direction. A polaron's mass is the conductivity mass times the factor that Feynman's whole solution gives for the ellipsoid that best fits its band.", "With so narrow a calculated gap, ε∞ and a light band's mass can be far off, and the polarons' values with them.", "The remaining notes are on the crystal's structure and ground state.", "Another structure of this formula, one built by analogy in space group I-42d, lies 5 meV per atom below the crystal."]}, "run_times": {"this_property": ["r²SCAN+rVV10 finite-difference Γ-point phonons with their ground state (8 atoms, 128 k-points): 2.1 min on 16 vCPUs (AMD EPYC).", "r²SCAN DFPT permittivity and Born charges with their ground state (8 atoms, 128 k-points, 363-point k-mesh for the density and further k-points of its own for the field's response): 1.7 min on 16 vCPUs (AMD EPYC).", "r²SCAN+rVV10 single point with band energies (8 atoms, 48 k-points, bands at 105 k-points): 19 s on 16 vCPUs (Intel Xeon).", "Together these used 66 vCPU-minutes."]}}